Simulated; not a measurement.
{"formula": "YPd2Ge2", "space_group": "I4/mmm", "property": "electron–phonon coupling and superconductivity", "method": {"name": "Harmonic phonons and their coupling to the electrons by linear response in r²SCAN, without spin–orbit coupling, and then the isotropic Eliashberg equations, with an assumed μ* of 0.13, the conventional value (arXiv:cond-mat/9604124), which we take at the phonons' root mean square energy", "program": "dft", "known_error": "In our tests on 39 superconductors it gave 0.3 to 5.5 times the measured transition temperature, and typically 1.3 times, on 20 its λ was typically 1.5 times the value inferred from experiment, and a few metals that hardly superconduct, or don't, got transitions of up to 12 K."}, "notes": ["The mesh of phonons stands for a supercell 12 Å wide. The electrons' smearing of 0.4 eV, with which the phonons were calculated, can hide a weak charge-density wave. For the sums over the Fermi surface, the phonons and their coupling were interpolated onto a much denser mesh.", "Our own script gets the gap at 0 K, which is Δ and not 2Δ, from the isotropic transition by Mitrović's fit, the coherence length from that gap, and the penetration depth from λ and the plasma energy, as means over directions for a crystal without defects."], "caution": "Some of these results are doubtful; see the notes after them.", "values": {"electron_phonon_coupling_lambda": 0.51, "lambda_by_the_element_that_moves": {"Y": 0.1, "Pd": 0.25, "Ge": 0.17}, "three_lowest_branches_share_of_lambda_percent": 44, "most_strongly_coupled_share_of_the_zone_that_gives_half_of_lambda_percent": 42, "superconducting_temperature_K": 0.95, "superconducting_temperature_at_other_mu_star_K": {"0.10": 1.6, "0.16": 0.51}, "superconducting_temperature_anisotropic_K": 1.0, "superconducting_temperature_by_mcmillans_formula_K": 1.1, "superconducting_temperature_by_allen_and_dynes_formula_K": 1.1, "superconducting_gap_meV": 0.14, "gap_spread_percent": 52, "london_penetration_depth_nm": 44, "coherence_length_nm": 650, "sommerfeld_coefficient_with_phonon_enhancement_mJ_per_K2_per_mol_of_formula_units": 8.0, "states_of_both_spins_at_fermi_level_per_eV_per_atom": 0.45, "plasma_energy_eV": 5.5, "root_mean_square_fermi_speed_1e6_m_per_s": 0.68, "coupling_weighted_logarithmic_mean_phonon_energy_meV": 11, "coupling_weighted_root_mean_square_phonon_energy_meV": 15, "lambda_times_mean_square_phonon_energy_meV2": 110, "phonon_energy_below_which_half_of_lambda_lies_meV": 11, "highest_phonon_energy_meV": 33}, "structure": {"cell": {"a": 4.233, "c": 10.152}, "sites": [["Y", "2a", 0, 0, 0], ["Pd", "4d", 0, 0.5, 0.25], ["Ge", "4e", 0, 0, 0.3806]], "relaxed_in": "r²SCAN", "starting_structure": "a calculated one from the Open Quantum Materials Database"}, "ground_state": {"method": "r²SCAN", "program": "dft", "energy_above_hull_meV_per_atom": 0, "magnetic_order": "none"}, "notes_on_the_results": {"notes": ["The anisotropic transition temperature is from equations that let the gap vary over the Fermi surface, and follow the density of states away from the Fermi level. At a quarter of that temperature, the middle 90% of the states at the Fermi level have gaps of 0.12 to 0.20 meV, a spread of 52% of their mean.", "With an eighth of the points on the mesh for the Fermi surface, λ comes out within 1%, and the transition within 0.1 K. The full mesh's density of states is within 3% of the converged one. The phonons' own mesh wasn't refined. At q = (0.5, 0, 0.5) in the reciprocal axes of the cell that is given, where a distortion would double the primitive cell, the phonons are merely interpolated, so an instability there could be missed.", "The remaining notes are on the crystal's structure and ground state.", "Learned potentials relaxed some other structures of this formula and put them higher, and DFT didn't calculate them, so one may still be lower."]}, "run_times": {"this_property": ["r²SCAN single point, 2 runs (5 atoms): 5 s (128 k-points) and 12 s (972 k-points) on 4 vCPUs (AMD EPYC).", "r²SCAN relaxation (5 atoms, 400 k-points, 2 steps): 8 s on 4 vCPUs (AMD EPYC).", "r²SCAN DFPT electron–phonon coupling with its ground state, Boltzmann resistivity and Eliashberg equations (5 atoms, 432 k-points, 16-point q-mesh, 8,192-point fine k- and q-mesh): 35 min on 16 vCPUs (AMD EPYC).", "Together these used 9.3 vCPU-hours."]}}